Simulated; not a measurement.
{"formula": "Hf2ON2", "space_group": "P1", "property": "refractive index and optical absorption", "method": {"name": "r²SCAN by independent particles, moved to HSE06's gap, without excitons, local fields, phonons or spin–orbit coupling", "program": "dft", "known_error": "In our tests on 54 crystals with direct gaps over 1.2 eV, it missed the refractive index measured below the gap by 3% on average, while Abbe numbers were about a quarter too high, and absorption near the edge was often only half the measured."}, "notes": ["The onsets share the error of HSE06's gap. In our tests on 150 semiconductors to which it gave 1 to 4 eV, HSE06 missed the measured gap by 0.3 eV on average, and was up to about 1 eV too narrow in ionic ones.", "Coordinates of k are in the reciprocal axes of the conventional cell.", "The remaining notes are on the crystal's structure and ground state.", "The gap in r²SCAN is typically 20 to 30% too narrow, by our tests."], "caution": "The crystal's structure or ground state is in some doubt; see the notes after the results.", "values": {"refractive_index_at_long_wavelengths": 2.52, "electronic_permittivity": 6.35, "refractive_index_at_589_nm": 2.63, "refractive_index_at_589_nm_by_polarisation": {"at 6° from c": 2.53, "at 13° from a": 2.67, "nearly perpendicular to the ac plane": 2.7}, "birefringence_at_long_wavelengths": 0.142, "birefringence_at_589_nm": 0.168, "abbe_number": 18, "onset_of_direct_absorption_at_1_per_μm_eV": 3.48, "onset_above_band_gap_eV": 0.06, "onset_of_direct_absorption_at_10_per_μm_eV": 3.77, "direct_absorption_at_589_nm_per_μm": 0, "efficiency_of_an_ideal_solar_cell_0.5_μm_thick_by_direct_absorption_percent": 1.3}, "structure": {"cell": {"a": 5.414, "b": 5.459, "c": 10.171, "alpha": 75.58, "beta": 75.03, "gamma": 60.67}, "sites": [["Hf", "1a", 0, 0, 0], ["Hf", "1a", 0.0895, 0.1369, 0.678], ["Hf", "1a", 0.2599, 0.2512, 0.2506], ["Hf", "1a", 0.3688, 0.3516, 0.9294], ["Hf", "1a", 0.4919, 0.4934, 0.5001], ["Hf", "1a", 0.5839, 0.625, 0.1783], ["Hf", "1a", 0.7346, 0.7636, 0.7492], ["Hf", "1a", 0.8665, 0.8704, 0.427], ["O", "1a", 0.0385, 0.7448, 0.8456], ["O", "1a", 0.4872, 0.8029, 0.5932], ["O", "1a", 0.8531, 0.5584, 0.3395], ["O", "1a", 0.9818, 0.3102, 0.0909], ["N", "1a", 0.0926, 0.51, 0.5846], ["N", "1a", 0.2575, 0.8597, 0.3386], ["N", "1a", 0.2832, 0.6092, 0.0922], ["N", "1a", 0.3384, 0.0523, 0.8407], ["N", "1a", 0.5572, 0.2576, 0.3386], ["N", "1a", 0.5879, 0.0129, 0.0858], ["N", "1a", 0.7455, 0.3574, 0.8334], ["N", "1a", 0.7926, 0.1026, 0.5895]], "relaxed_in": "r²SCAN", "starting_structure": "a calculated one from the Materials Project"}, "ground_state": {"method": "r²SCAN", "program": "dft", "energy_above_hull_meV_per_atom": 71, "magnetic_order": "none"}, "notes_on_the_results": {"notes": ["Every transition is moved up by 0.75 eV, which makes the least direct gap 3.44 eV, as in HSE06. That is also its band gap, to within 0.02 eV.", "The transition across r²SCAN's least direct gap, at a point near k = (0.58, 0.29, 0.3), is weak: its Kane energy 2|p|²/m is 0.70 eV, as a mean over polarisations. The first transition at that point whose mean Kane energy is 1 eV or more lies 1.50 eV higher.", "Some polarisation reaches 1 per μm at 3.44 eV, and at 3.66 eV all of them do, a spread of 0.22 eV. The first polarisation lies nearly perpendicular to the ac plane and the last at 6° from c, 89° apart.", "Up to 10 eV, the mean ε₂, smoothed by 0.1 eV, has a peak of 7.4 at 6.8 eV.", "The remaining notes are on the crystal's structure and ground state.", "The crystal lies 71 meV per atom above another structure of this formula, one from the Materials Project in space group P1 too but with its atoms arranged differently."]}, "run_times": {"this_property": ["HSE06 single point with band energies (20 atoms, 60 k-points, bands at 10 k-points): 1.8 min on 16 vCPUs (Intel Xeon).", "r²SCAN single point with independent-particle optics (20 atoms, 75 k-points, 232 bands, k·p interpolation between the k-points): 79 s on 16 vCPUs (Intel Xeon).", "r²SCAN single point with independent-particle optics (20 atoms, 75 k-points, 1 k-point for the optics, 71 empty bands): 57 s on 16 vCPUs (Intel Xeon).", "Together these used 65 vCPU-minutes."]}}